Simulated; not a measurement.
{"formula": "Cd3ZnO4", "space_group": "Pmn2_1", "property": "point defect", "of": {"defect": "Li on Cd's site", "site": ["Cd", "4b", 0.2477, 0.3307, 0.498]}, "method": {"name": "r²SCAN supercell at one k-point, searched from several starting structures in PBEsol, relaxed in VASP, given its energies by single points in our DFT code, corrected for its size, and set against HSE06's band edges", "program": "VASP 6.6.1 for the supercells' structures, with our DFT code for their energies, our DFT code for the band edges and the permittivity, and pydefect 0.10.1 for the correction", "known_error": "Twenty-four acceptors' levels were 0.26 eV from measured ones on average, and mostly too deep, and localised holes were up to 0.8 eV too deep; formation energies were 0.5 eV off for Schottky and Frenkel pairs, nearly all in halides, and a like calculation of neutral oxygen vacancies was 0.8 eV off. All those tests but the oxygen vacancies' had VASP's energies for the supercells, and not our DFT code's. The cells weren't relaxed again in our DFT code, which would usually change the energies only slightly."}, "notes": ["The remaining notes are on the crystal's structure and ground state.", "The gap of an oxide of Zn, Cd, In or tetravalent Sn in r²SCAN is often half the real one."], "caution": "Some of these results are doubtful; see the notes after them.", "structure": {"cell": {"a": 7.052, "b": 6.117, "c": 5.57}, "sites": [["Cd", "2a", 0, 0.1581, 0], ["Cd", "4b", 0.2477, 0.3307, 0.498], ["Zn", "2a", 0, 0.8292, 0.4963], ["O", "2a", 0, 0.1361, 0.6028], ["O", "2a", 0, 0.8259, 0.1433], ["O", "4b", 0.233, 0.6771, 0.6003]], "relaxed_in": "r²SCAN", "starting_structure": "a calculated one from the Alexandria database"}, "values": {"host_band_gap_eV": 1.3, "stable_charges": [1, 0, -1], "transition_levels": [{"charges": "+1/0", "above_valence_band_eV": null, "below_conduction_band_eV": null}, {"charges": "0/-1", "above_valence_band_eV": null, "below_conduction_band_eV": null}], "formation_energy_with_fermi_level_at_valence_band_top_eV": {"+1": null, "0": 1.96, "-1": 2.15}, "formation_energy_with_fermi_level_in_mid_gap_eV": null, "growth_for_these_energies": {"favours_the_defect": "most", "chemical_potentials_from_elements_at_0_K_eV": {"Li": -2.47, "Cd": -1.41}, "in_equilibrium_with": ["the phases into which the crystal would decompose, in its place", "O₂ gas at 1000 K and 1 bar", "solid CdO from the Materials Project", "solid ZnO from the Materials Project", "solid Li₁₀Zn₄O₉ from the Materials Project"]}, "unpaired_electrons": {"+1": null, "0": 1, "-1": 0}}, "ground_state": {"method": "r²SCAN", "program": "our DFT code", "energy_above_hull_meV_per_atom": 62, "magnetic_order": "none"}, "notes_on_the_results": {"notes": ["Charges from +1 to −1 were calculated, in a supercell of 64 atoms whose images lie 10.9 Å apart. There, at one mean-value k-point, away from Γ, VASP relaxed eleven defect structures with PBEsol, and then, with r²SCAN, the best at each charge that the defect held. A relaxation stops, often at its first step in the second functional, once it is predicted to gain under 4 meV more in the first or 8 meV in the second, and that gain is counted. One that runs out of steps may have up to 50 meV left. The size correction (after Kumagai and Oba) uses a static permittivity of 10.8 to 11.8 by axis, from our DFT code's perturbation theory with r²SCAN. That functional gives this crystal a direct gap of only 0.27 eV, so the permittivity is a rough one, from a coarse k-mesh that avoids the points of high symmetry. Of two sites it is on the one that is lowest at a charge of −1, by 0.02 eV in PBEsol. Its other charges were started only there, and on another site its levels may differ.", "Aligned by the mean electrostatic potential, HSE06's valence-band top lies 0.73 eV below r²SCAN's, and its conduction-band bottom 0.31 eV above r²SCAN's, whose gap is 0.26 eV with the supercell's settings. Unless it is said below, a deep level stays put while those edges move, so its depth changes by that edge's shift.", "The formation energies and levels are from single points in our DFT code with r²SCAN, at the same k-point, on the structures that VASP relaxed: the perfect cell's and the defect's at charges of +1 and −1, and also as the trapped hole distorts it. The elements' energies are our DFT code's too, as the chemical potentials are. The structures, the spins, the orbitals that decide which states count and the relaxation that follows a capture are VASP's. So are r²SCAN's own gap and band edges above.", "At the level (0/−1) the hole is localised on a single O (one with 2 Cd, 1 Li and 1 Zn neighbours), though it is at the point of spreading. Its energy is taken from the orbital that it empties, in the distorted cell with that orbital filled, since r²SCAN would spread it out, and moves with the valence-band top from r²SCAN to HSE06.", "At a charge of −1, it has 4 O at 1.99 to 2.08 Å, where Cd had 4 O at 2.18 to 2.22 Å. At a charge of +1, it has 4 O at 1.93 to 1.98 Å, where Cd had 4 O at 2.18 to 2.22 Å, and lies 0.3 Å off the site, and 2 O atoms have moved 1.0 to 1.1 Å off their sites, and two O have formed a bond of 1.54 Å. At a charge of 0 the defect has the localised hole. 54% of its orbital is on one O, with 8% on another O and 7% on one Zn nearby. The first O's bond to Zn, of 1.94 Å, lengthens by 0.11 Å, its bond to Li, of 2.06 Å, lengthens by 0.20 Å, and its 2 bonds to Cd, of 2.17 Å, lengthen by between 0.10 and 0.19 Å.", "These energies put the crystal 62 meV per atom above its competing phases of other formulas, so it is taken as level with them, which narrows the chemical potentials' range or fixes them.", "At a charge of 0 the defect can capture an electron from the conduction-band bottom, which frees 1.11 eV. Its luminescence isn't settled, since no structure was found in which the atoms are at rest and the carrier is still tightly trapped in the same way.", "O₂ is taken as no richer than at 1000 K and 1 bar, and all else is at 0 K. No growth is in equilibrium with so unstable a crystal. Its own atoms' chemical potentials are on average 0.06 eV higher than those that are used, and one element's may be many times that, which would shift the formation energies, but not the levels.", "The charge 0 is stable by only 0.02 eV, which is within this method's error, so it may not be stable at all. This Li has no valence electron left to give once the defect's charge is −1, so at +1 the further holes are on the host's atoms. Only the nearest neighbours are listed, so longer bonds may be left out.", "With two or more holes, this defect may have a lower structure than the search found, since two O atoms can then bond, and not every pair was tried. So the values that this is likeliest to change aren't given, and the others are for the structures that were found."]}, "run_times": {"this_property": ["Our DFT code, r²SCAN single point (16 atoms, 48 k-points): 9 s on 4 vCPUs (AMD EPYC 9R45).", "Our DFT code, HSE06 single point (16 atoms, 64 k-points): 3.6 min on 16 vCPUs (AMD EPYC 7R43).", "Our DFT code, r²SCAN single point with band energies (16 atoms, 72 k-points, bands at 4 k-points): 23 s on 4 vCPUs (Intel Xeon 6975P-C).", "Our DFT code, r²SCAN DFPT permittivity and Born charges with their ground state (16 atoms, 36 k-points): 8.4 min on 4 vCPUs (AMD EPYC 9R45).", "Our DFT code, r²SCAN DFPT Γ-point phonons with their ground state (16 atoms, 36 k-points): 23 min on 16 vCPUs (AMD EPYC).", "pydefect, finite-size charge corrections, 16 runs: 1 to 6 s each on 4 vCPUs, summing to 37 s.", "Our DFT code, r²SCAN single point, 4 runs (64 atoms, 1 k-point): from 48 s to 68 s (both of those: charged cell) on 4 vCPUs (Intel Xeon), summing to 4.0 min.", "Our DFT code, r²SCAN single point with band energies (16 atoms, 72 k-points, bands at 14 k-points): 59 s on 4 vCPUs (Intel Xeon).", "Its runs, timed or not, include those on the perfect crystal, and any on an element, but not those behind its hull of competing phases."]}}